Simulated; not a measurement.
{"formula": "LaGaO3", "space_group": "Pnma", "property": "the band gap in the modified Becke–Johnson potential, a semilocal stand-in for a hybrid", "method": {"name": "the mBJ potential, starting from the crystal as relaxed in r²SCAN", "program": "VASP 6.6.1", "run_in": "mBJ", "in_general": "Tran and Blaha's potential (2009) is made for gaps. It is self-consistent on the ground state's structure and magnetic order, without spin–orbit coupling. In our tests against measured gaps, it erred by 0.2 eV without bias for 29 common s–p semiconductors, where r²SCAN was 0.55 too low. mBJ averaged 0.7 too low for wide-gap insulators, 0.4 for empty d shells and 1.3 for copper(I). Open d shells can be far off. VASP gives the potential and its levels, and our own scripts find the band edges.", "caveats": ["The authors of mBJ fitted its two parameters to the measured band gaps of 23 solids, and this crystal may have been among them."]}, "structure": {"cell": {"a": 5.501, "b": 7.782, "c": 5.522}, "sites": [["La", "4c", 0.0203, 0.25, 0.4947], ["Ga", "4a", 0, 0, 0], ["O", "4c", -0.0086, 0.25, 0.9307], ["O", "8d", 0.2261, 0.5371, 0.7267]], "relaxed_in": "r²SCAN", "starting_structure": "a measured one from the Crystallography Open Database"}, "values": {"band_gap_in_mBJ_in_eV": 4.55, "excess_of_the_least_direct_gap_over_the_band_gap_in_mBJ_in_eV": 0.02}, "notes_on_the_results": {"notes": ["Band gap in mBJ, by VASP, on the structure that r²SCAN gave: 4.55 eV, indirect, from the zone-boundary point k = (0.5, 0, 0.5) to Γ. The least direct gap is 4.57 eV, at the zone-boundary point k = (0.5, 0, 0.5). Here k is in the reciprocal axes of the conventional cell.", "The potential's strength c, which follows from the cell's mean of |∇ρ|/ρ, is 1.38. Becke and Johnson's own potential has c = 1.", "Band gap in r²SCAN itself, by our DFT code in the ground state: 4.39 eV, indirect, from the zone-boundary point k = (0.5, 0, 0.5) to Γ."]}, "run_times": {"this_calculation": ["VASP, mBJ ground state and band-edge search (20 atoms, 36 k-points): 15 min on 16 vCPUs (AMD EPYC)."]}}